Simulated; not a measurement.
{"step": "cyclo[CH(SiH)CHCHCHCH]* → (Cp)* + SiH*", "abbreviations": {"Cp": "cyclopentadienyl, C5H5"}, "face": "NiSi₂(111)", "about": "Part of a network of reactions for the thermal atomic layer deposition of NiSi2 on itself. The slab was cut from the crystal at rev-vdW-DF2's lattice (a = 5.437 Å), and is 10.9 Å thick, with its lowest 50% of atoms held and Si outermost. In rev-vdW-DF2 it had the lowest surface energy of 18 endings of 9 low-index faces that aren't polar, each in its smallest cell, at chemical potentials midway between those of the film's equilibria with its two neighbouring solids. In rev-vdW-DF2's tests of this slab with Cl, CO and an adatom, a finer k-mesh than the energies' moved an energy of adsorption by up to 0.02 eV (2.5%), a wider cell (where the site was the same) by 0.009 eV (1.1%), and more held layers by 0.01 eV (1.2%), where the percentages are of those energies' mean size.", "method": "Plane-wave PAW DFT in our DFT code. rev-vdW-DF2 made the structures and vibrations, from starts that learned potentials proposed, and r²SCAN+rVV10, optB88-vdW and RPBE are single points on those structures. optB88-vdW is close kin to rev-vdW-DF2, so their agreement shows little, and RPBE has no dispersion, so it binds large fragments too weakly. A star marks what is adsorbed. Each fragment is alone in its cell on a clean face, where a film that grows is crowded and rough. Energies are electronic, with no zero-point energy unless they say so. The slab is Ni36Si72, with its lowest 54 atoms held, in a cell of 1.15 nm² by 27.5 Å, with a dipole correction. Its k-mesh is 2×2 shifted for structures and 3×3 shifted for energies, which are extrapolated from a Gaussian smearing of 0.2 eV. Each energy had a search for lower electronic states. rev-vdW-DF2's also tested for a magnet, and the other methods have spin only where it found one. Wavenumbers are with the slab held still, so by the reduced mass the stretch of a bond to one of its atoms is too low, by up to about half where that atom is much the lighter. Reactants and products are each at their lowest found, and apart, from runs that aren't among those timed here. Atoms count as bonded within 1.22 times the sum of their covalent radii plus 0.1 Å, and hollows of different stacking aren't told apart.", "search": "The learned potential PET-MAD began 18 scans and 40 guesses with the bonds half made, and refined the lowest, which it also tried at 24 other places. Another learned potential climbed from 32 copies of the lowest tops. DFT tried 3 of the lowest paths, and a lower one may exist. Moves between sites and conformers are taken to be faster than the step. One calculator jumped between all these structures, which is the likely cause of any warning on its trajectory's energy.", "known_errors": ["Against 15 barriers of small molecules on Ru, Rh, Ir and NiAl, derived from measurements (three are those of functionals that match molecular beams, one of them RPBE), the mean absolute error was 0.41 eV (46% of the mean size) in rev-vdW-DF2, 0.50 (55%) in r²SCAN+rVV10, 0.35 (39%) in optB88-vdW and 0.16 (18%) in RPBE. On average rev-vdW-DF2 put the 7 from the gas 0.56 eV (77%) too low, the 5 splittings on the surface 0.29 eV (31%) too low and the 3 recombinations 0.28 eV (22%) too high. In rev-vdW-DF2, 29 differences between them of over 0.2 eV (0.87 on average) were 58% off, and 86% had the right sign. So rev-vdW-DF2 missed our pass mark (0.2 eV and 25%, with differences under 50% off and 85% right in sign). RPBE met it. Trends between faces are barely tested. No measured case had a halogen, a precursor or a large ligand, or was on Mo or a silicide.", "A random 162 steps were searched again on PET-MAD alone, about three times as hard and from another seed. In rev-vdW-DF2 its top was over 0.1 eV lower (about 14% of a typical barrier) in 24, and that much higher in 11. Only 10 of the lower ones were converged saddles that lead to the products, and those were at most 0.5 eV lower.", "As a test of the program alone, VASP made r²SCAN+rVV10 single points on the same structures for 1099 steps of smaller fragments without spin. Its barriers differed from our DFT code's by a mean 0.004 eV (0.6% of their mean size), and by at most 0.03."], "outcome": "The top is a saddle that was converged on DFT's forces, with a negative curvature along its mode. DFT relaxations from its two sides gave the structures before and after it. Those could stop at 0.05 eV/Å, so either may be a shelf and no true minimum.", "top_above_the_reactants_eV": {"rev-vdW-DF2": 0.47, "r²SCAN+rVV10": 0.54, "optB88-vdW": 0.45, "RPBE": 0.34, "range": "0.20 eV, 44% of their mean size (0.09 eV without RPBE)"}, "reaction_energy_eV": {"rev-vdW-DF2": 0.23, "r²SCAN+rVV10": 0.34, "optB88-vdW": 0.19, "RPBE": 0.12, "range": "0.22 eV, 100% of their mean size (0.15 eV without RPBE)", "signs": "agree"}, "rates": {"about": "By transition-state theory, at kT/h over the highest in free energy of the top and the two sides, with no tunnelling, diffusion or count of equivalent paths. Where two fragments meet, a constant is per site, and is to be multiplied by both coverages. The adsorbate's atoms vibrate harmonically on a rigid slab, with imaginary modes and those under 50 cm⁻¹ raised to that, which understates the entropy of what is loosely bound.", "°C": [200, 300, 400], "forward": {"rev-vdW-DF2_zero_point_change_to_the_top_eV": -0.03, "rev-vdW-DF2_prefactor_over_the_top_at_300_°C_per_s": "6.3e+13", "log10_rate_constant_per_s": {"rev-vdW-DF2": [9.1, 10.0, 10.6], "r²SCAN+rVV10": [8.3, 9.3, 10.1], "optB88-vdW": [9.3, 10.1, 10.7], "RPBE": [10.5, 11.1, 11.6], "range": [2.2, 1.8, 1.5], "range_without_RPBE": [1.0, 0.8, 0.6]}}, "backward": {"rev-vdW-DF2_zero_point_change_to_the_top_eV": 0.01, "rev-vdW-DF2_prefactor_over_the_top_at_300_°C_per_s": "1.3e+12", "log10_rate_constant_per_s": {"rev-vdW-DF2": [9.6, 10.0, 10.3], "r²SCAN+rVV10": [9.9, 10.3, 10.6], "optB88-vdW": [9.3, 9.8, 10.1], "RPBE": [9.7, 10.1, 10.4], "range": [0.6, 0.5, 0.5], "range_without_RPBE": [0.6, 0.5, 0.5]}}}, "in_rev-vdW-DF2": {"apart": {"cyclo[CH(SiH)CHCHCHCH]*": "Si to 1 Ni and 2 Si; C to 1 Si (×2)", "(Cp)*": "C to 1 Si", "SiH*": "Si to 1 Ni and 2 Si"}, "along_the_path": {"before": {"eV_against_the_top_on_the_structures_mesh": -0.03, "parting_Si1–C3_Å": 2.13, "bonded": "Si to 1 Ni and 2 Si; C to 1 Si"}, "top": {"eV_against_the_top_on_the_structures_mesh": 0.0, "parting_Si1–C3_Å": 2.52, "bonded": "Si to 1 Ni and 2 Si; C to 1 Si"}, "after": {"eV_against_the_top_on_the_structures_mesh": -0.06, "parting_Si1–C3_Å": 3.25, "bonded": "Si to 1 Ni and 2 Si; C to 1 Si"}}, "at_the_top": {"bonds_to_the_slab_Å": {"Si1–Si(s)": [2.36, 2.38], "Si1–Ni(s)": [2.53], "C11–Si(s)": [1.99]}, "own_bonds_Å": {"Si1–H2": 1.5, "C3–C5": 1.39, "C5–C7": 1.43, "C7–C9": 1.37, "C3–C11": 1.5, "C9–C11": 1.48}, "bader_charge_e": -0.39, "bader_charges_e": {"Si1": 0.77, "C3": -0.14, "C5": -0.04, "C7": -0.02, "C9": -0.05, "C11": -0.53}, "work_function_eV": {"clean": 4.74, "with_it": 4.15}, "d_band_centre_of_the_bonded_atoms_when_clean_eV": -2.67, "largest_move_of_a_slab_atom_Å": 0.13, "wavenumbers_cm-1": "97i 58 71 107 134 218 247 274 298 538 543 561 630 733 774 800 811 867 895 909 950 982 1039 1063 1097 1179 1264 1371 1383 1497 2076 2937 3097 3101 3115 3131", "structure_Å": "Si1 0.00 0.00 1.49; H2 -0.01 0.99 2.62; C3 -0.38 -2.15 2.76; H4 -1.40 -1.79 2.87; C5 0.68 -1.86 3.62; H6 0.72 -1.03 4.32; C7 1.73 -2.83 3.42; H8 2.70 -2.80 3.90; C9 1.29 -3.78 2.54; H10 1.85 -4.66 2.20; C11 -0.06 -3.42 2.04; H12 -0.83 -4.20 2.21; Ni(s) 0.00 1.00 -0.83; Si(s) 1.88 -0.21 0.08; Si(s) -1.89 -0.20 0.06; Si(s) -0.01 -3.44 0.05"}}, "run_times": ["a search for a fragment's poses with the learned potential PET-MAD (120 atoms): 1,470 s on 16 vCPUs (AMD EPYC).", "a search for a step's saddles with the learned potential PET-MAD (120 atoms): 2,795 s on 16 vCPUs (AMD EPYC).", "rev-vdW-DF2 search for a saddle and its ends in our DFT code, with the learned potential PET-MAD choosing the steps, 2 runs (120 atoms): 796 to 2,088 s each on 16 vCPUs (AMD EPYC, Intel Xeon).", "rev-vdW-DF2 relaxation of a slab in our DFT code (108 atoms): 33 s on 16 vCPUs (AMD EPYC).", "rev-vdW-DF2 single point on a slab in our DFT code, with a search for lower electronic states, 3 runs (108 to 120 atoms): 26 to 407 s each on 16 vCPUs (AMD EPYC).", "r²SCAN+rVV10 single point on a slab in our DFT code, with a search for lower electronic states, 2 runs (108 to 120 atoms): 128 to 313 s each on 16 vCPUs (AMD EPYC).", "optB88-vdW single point on a slab in our DFT code, with a search for lower electronic states, 2 runs (108 to 120 atoms): 47 to 73 s each on 16 vCPUs (AMD EPYC).", "RPBE single point on a slab in our DFT code, with a search for lower electronic states, 2 runs (108 to 120 atoms): 45 to 78 s each on 16 vCPUs (AMD EPYC).", "searches for saddles and their ends with a learned potential, and not DFT (120 atoms): 30 s on one shared H100.", "rev-vdW-DF2 force constants of an adsorbate by finite differences in our DFT code, 2 runs (120 atoms): 727 to 988 s each on 16 vCPUs (AMD EPYC)."]}